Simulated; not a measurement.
{"step": "CCHCHCCHCC* → CHCHC* + CCHCC*", "face": "Ru(10-15)", "about": "Part of a network of reactions for the thermal atomic layer deposition of Ru on itself. The slab was cut from the crystal at rev-vdW-DF2's lattice (a = 2.711, c = 4.276 Å), and is 7.2 Å thick, with its lowest 50% of atoms held. It has narrow (0001) terraces, between steps of both close-packed sorts. In rev-vdW-DF2's tests of this slab with Cl, CO and an adatom, a finer k-mesh than the energies' moved an energy of adsorption by up to 0.01 eV (0.6%), a wider cell (where the site was the same) by 0.01 eV (0.6%), and more held layers by 0.13 eV (7.0%), where the percentages are of those energies' mean size.", "method": "Plane-wave PAW DFT in our DFT code. rev-vdW-DF2 made the structures and vibrations, from starts that learned potentials proposed, and r²SCAN+rVV10, optB88-vdW and RPBE are single points on those structures. optB88-vdW is close kin to rev-vdW-DF2, so their agreement shows little, and RPBE has no dispersion, so it binds large fragments too weakly. A star marks what is adsorbed. Each fragment is alone in its cell on a clean face, where a film that grows is crowded and rough. Energies are electronic, with no zero-point energy unless they say so. The slab is Ru80, with its lowest 40 atoms held, in a cell of 1.35 nm² by 22.5 Å, with a dipole correction. Its k-mesh is 2×2 shifted for structures and 3×3 for energies, which are extrapolated from a Gaussian smearing of 0.2 eV. Each energy had a search for lower electronic states. rev-vdW-DF2's also tested for a magnet, and the other methods have spin only where it found one. Wavenumbers are with the slab held still, so by the reduced mass the stretch of a bond to one of its atoms is too low, by up to about half where that atom is much the lighter. Reactants and products are each at their lowest found, and apart, from runs that aren't among those timed here. Atoms count as bonded within 1.22 times the sum of their covalent radii plus 0.1 Å, and hollows of different stacking aren't told apart.", "search": "The learned potential PET-MAD began 18 scans and 40 guesses with the bonds half made, and refined the lowest, which it also tried at 24 other places. Another learned potential climbed from 32 copies of the lowest tops. DFT tried 2 of the lowest paths, and a lower one may exist. Moves between sites and conformers are taken to be faster than the step. One calculator jumped between all these structures, which is the likely cause of any warning on its trajectory's energy.", "known_errors": ["Against 15 barriers of small molecules on Ru, Rh, Ir and NiAl, derived from measurements (three are those of functionals that match molecular beams, one of them RPBE), the mean absolute error was 0.41 eV (46% of the mean size) in rev-vdW-DF2, 0.50 (55%) in r²SCAN+rVV10, 0.35 (39%) in optB88-vdW and 0.16 (18%) in RPBE. On average rev-vdW-DF2 put the 7 from the gas 0.56 eV (77%) too low, the 5 splittings on the surface 0.29 eV (31%) too low and the 3 recombinations 0.28 eV (22%) too high. In rev-vdW-DF2, 29 differences between them of over 0.2 eV (0.87 on average) were 58% off, and 86% had the right sign. So rev-vdW-DF2 missed our pass mark (0.2 eV and 25%, with differences under 50% off and 85% right in sign). RPBE met it. Trends between faces are barely tested. No measured case had a halogen, a precursor or a large ligand, or was on Mo or a silicide.", "A random 162 steps were searched again on PET-MAD alone, about three times as hard and from another seed. In rev-vdW-DF2 its top was over 0.1 eV lower (about 14% of a typical barrier) in 24, and that much higher in 11. Only 10 of the lower ones were converged saddles that lead to the products, and those were at most 0.5 eV lower.", "As a test of the program alone, VASP made r²SCAN+rVV10 single points on the same structures for 1099 steps of smaller fragments without spin. Its barriers differed from our DFT code's by a mean 0.004 eV (0.6% of their mean size), and by at most 0.03."], "outcome": "The top is a saddle that was converged on DFT's forces, with a negative curvature along its mode. DFT relaxations from its two sides gave the structures before and after it. Those could stop at 0.05 eV/Å, so either may be a shelf and no true minimum.", "top_above_the_reactants_eV": {"rev-vdW-DF2": 1.24, "r²SCAN+rVV10": 1.27, "optB88-vdW": 1.28, "RPBE": 1.24, "range": "0.04 eV, 3% of their mean size (0.04 eV without RPBE)"}, "reaction_energy_eV": {"rev-vdW-DF2": 0.14, "r²SCAN+rVV10": 0.07, "optB88-vdW": 0.16, "RPBE": 0.04, "range": "0.12 eV, 117% of their mean size (0.09 eV without RPBE)", "signs": "agree"}, "rates": {"about": "By transition-state theory, at kT/h over the highest in free energy of the top and the two sides, with no tunnelling, diffusion or count of equivalent paths. Where two fragments meet, a constant is per site, and is to be multiplied by both coverages. The adsorbate's atoms vibrate harmonically on a rigid slab, with imaginary modes and those under 50 cm⁻¹ raised to that, which understates the entropy of what is loosely bound.", "°C": [200, 300, 400], "forward": {"rev-vdW-DF2_zero_point_change_to_the_top_eV": -0.08, "rev-vdW-DF2_prefactor_over_the_top_at_300_°C_per_s": "1.2e+13", "log10_rate_constant_per_s": {"rev-vdW-DF2": [0.6, 2.8, 4.4], "r²SCAN+rVV10": [0.3, 2.6, 4.2], "optB88-vdW": [0.2, 2.5, 4.1], "RPBE": [0.6, 2.8, 4.4], "range": [0.4, 0.3, 0.3], "range_without_RPBE": [0.4, 0.3, 0.3]}}, "backward": {"rev-vdW-DF2_zero_point_change_to_the_top_eV": 0.0, "rev-vdW-DF2_prefactor_over_the_top_at_300_°C_per_s": "3.5e+12", "log10_rate_constant_per_s": {"rev-vdW-DF2": [0.8, 2.8, 4.3], "r²SCAN+rVV10": [-0.3, 2.0, 3.5], "optB88-vdW": [0.6, 2.7, 4.2], "RPBE": [-0.2, 2.0, 3.6], "range": [1.1, 0.8, 0.8], "range_without_RPBE": [1.1, 0.8, 0.8]}}}, "in_rev-vdW-DF2": {"apart": {"CCHCHCCHCC*": "C to 3 Ru (×2); C to 2 Ru (×2); C to 1 Ru (×3)", "CHCHC*": "C to 3 Ru; C to 1 Ru; C to 2 Ru", "CCHCC*": "C to 4 Ru; C to 2 Ru; C to 1 Ru; C to 3 Ru"}, "along_the_path": {"before": {"eV_against_the_top_on_the_structures_mesh": -1.23, "parting_C5–C6_Å": 1.44, "bonded": "C to 3 Ru (×2); C to 2 Ru (×2); C to 1 Ru (×3)"}, "top": {"eV_against_the_top_on_the_structures_mesh": 0.0, "parting_C5–C6_Å": 2.02, "bonded": "C to 3 Ru (×3); C to 2 Ru (×2); C to 1 Ru (×2)"}, "after": {"eV_against_the_top_on_the_structures_mesh": -0.78, "parting_C5–C6_Å": 3.09, "bonded": "C to 3 Ru (×2); C to 2 Ru (×2); C to 1 Ru (×2); C to 4 Ru"}}, "at_the_top": {"bonds_to_the_slab_Å": {"C1–Ru(s)": [2.02, 2.04, 2.17], "C2–Ru(s)": [2.08, 2.19], "C3–Ru(s)": [2.25], "C5–Ru(s)": [2.01, 2.08, 2.47], "C6–Ru(s)": [2.06, 2.5], "C8–Ru(s)": [2.45], "C10–Ru(s)": [2.0, 2.02, 2.06]}, "own_bonds_Å": {"C1–C2": 1.38, "C2–C3": 1.43, "C3–C5": 1.44, "C6–C8": 1.41, "C8–C10": 1.44}, "bader_charge_e": -1.71, "bader_charges_e": {"C1": -0.41, "C2": -0.33, "C3": -0.04, "C5": -0.33, "C6": -0.25, "C8": -0.08, "C10": -0.48}, "work_function_eV": {"clean": 4.87, "with_it": 4.49}, "d_band_centre_of_the_bonded_atoms_when_clean_eV": -1.46, "largest_move_of_a_slab_atom_Å": 0.25, "wavenumbers_cm-1": "480i 162 255 271 307 330 368 386 411 438 464 476 513 522 593 664 725 744 841 915 1001 1118 1124 1196 1234 1311 1480 3017 3035 3037", "structure_Å": "C1 0.00 0.00 0.05; C2 0.91 -0.88 0.59; C3 1.34 -2.01 1.34; H4 1.53 -2.00 2.42; C5 1.56 -3.18 0.53; C6 2.38 -4.79 1.45; H7 2.77 -4.62 2.47; C8 1.43 -5.80 1.19; H9 1.14 -6.53 1.95; C10 0.61 -5.64 0.01; Ru(s) 0.55 -1.41 -1.51; Ru(s) 0.28 1.33 -1.47; Ru(s) -1.87 -0.29 -0.64; Ru(s) 2.86 -1.18 -0.08; Ru(s) 0.90 -4.04 -1.25; Ru(s) 3.33 -3.86 -0.13; Ru(s) 3.43 -6.48 -0.05; Ru(s) 1.18 -6.84 -1.51; Ru(s) -1.27 -5.71 -0.63"}}, "run_times": ["a search for a fragment's poses with the learned potential PET-MAD (90 atoms): 663 s on 16 vCPUs (AMD EPYC).", "a search for a step's saddles with the learned potential PET-MAD (90 atoms): 581 s on 16 vCPUs (AMD EPYC).", "rev-vdW-DF2 search for a saddle and its ends in our DFT code, with the learned potential PET-MAD choosing the steps (90 atoms): 2,826 s on 16 vCPUs (Intel Xeon).", "rev-vdW-DF2 relaxation of a slab in our DFT code (80 atoms): 45 s on 16 vCPUs (AMD EPYC).", "rev-vdW-DF2 single point on a slab in our DFT code, with a search for lower electronic states, 3 runs (80 to 90 atoms): 29 to 407 s each on 16 vCPUs (AMD EPYC).", "r²SCAN+rVV10 single point on a slab in our DFT code, with a search for lower electronic states, 2 runs (80 to 90 atoms): 156 to 204 s each on 16 vCPUs (AMD EPYC).", "optB88-vdW single point on a slab in our DFT code, with a search for lower electronic states, 2 runs (80 to 90 atoms): 54 to 57 s each on 16 vCPUs (AMD EPYC).", "RPBE single point on a slab in our DFT code, with a search for lower electronic states, 2 runs (80 to 90 atoms): 37 to 41 s each on 16 vCPUs (AMD EPYC).", "searches for saddles and their ends with a learned potential, and not DFT (90 atoms): 22 s on one shared H100.", "rev-vdW-DF2 force constants of an adsorbate by finite differences in our DFT code, 2 runs (90 atoms): 879 to 1,438 s each on 16 vCPUs (AMD EPYC, Intel Xeon)."]}